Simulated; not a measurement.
{"subject": "Diffusion of one Mn adatom on Ru(0001)", "series": ["Adatoms on Ru(0001), in which the adatom changes", "Mn adatoms on metals' close-packed faces, in which the substrate's metal changes"], "substrate": "The cell has Ru₆₄ and one adatom, in 10.79 × 10.79 Å at 60°, and is 21.9 Å high. It was cut from the hcp crystal (a = 2.697 Å in r²SCAN+rVV10, and r²SCAN+rVV10's c/a of 1.577), with close-packed rows along x, and its lowest 32 atoms are held. The clean slab was relaxed in each semilocal method, also from one random shake, which found nothing lower by over 0.02 eV. No other reconstruction was tried, whatever the real face does.", "method": {"r²SCAN+rVV10": "Plane-wave PAW in the DFT code, with a cutoff of 510 eV (the middle of a smooth one), 3 × 3 k-points centred on Γ, Gaussian smearing of 0.15 eV extrapolated to zero, and a dipole correction. Spin is collinear, with a free moment. Each site and saddle is converged to 0.03 eV/Å on DFT's own forces, and each saddle's DFT curvature along its path is negative or nearly zero, unless a doubt says otherwise. Forces had an SCF tolerance of 1e-6 eV an atom, which is looser than the default. Each energy had the default, and the program's search for lower electronic states.", "PBEsol": "Converged in the same way at its own lattice constant (-0.2%), with a cutoff of 420 eV. Its points began at r²SCAN+rVV10's, and it had no search of its own for other sites or paths.", "RPBE": "Converged in the same way at its own lattice constant (+1.4%), with a cutoff of 420 eV. Its points began at r²SCAN+rVV10's, and it had no search of its own for other sites or paths.", "search": "The learned potential PET-OMat-S v1.0.0, corrected to this case's 20 r²SCAN+rVV10 points, proposed the structures. From 6 unlike places it found 2 sites and traced 2 paths between sites, and 6 exchanges with one surface atom, of which DFT followed the lowest if it came within about 0.6 eV of the hops. Every energy here is DFT's, but which sites a saddle joins, and the stability of each point in other directions, rest on that corrected potential. An exchange that DFT didn't follow can still end far below the adatom's lowest site.", "left_out": "The energies have no zero-point or thermal part, and no spin–orbit coupling. The cell is neutral, and the surface has no defects but those named."}, "known_errors": ["Against 87 measured barriers on flat faces, mostly of metals, r²SCAN+rVV10's median error is 26% (0.08 eV), more often too high than too low, which misses our mark of 20%. Between cases that share an adatom or a substrate and differ by over 0.1 eV, it has the right order in 169 of 186 pairs, with a mean error of 47% of the mean difference. The measurements have errors too, and those of different laboratories sometimes differ severalfold. On the 67 that all three have, the median errors are 25% in r²SCAN+rVV10, 26% in PBEsol and 19% in RPBE.", "Against 26 measured adsorption energies of metal atoms, nearly all on metals, r²SCAN+rVV10's median error is 26% (0.53 eV; always guessing the measured median gives 15%), and it binds too strongly in 21. That misses our mark of 10%.", "A harder search from other starts, begun on another potential, was made for 24 random cases of this sort. It changed none of 31 barriers by over 0.03 eV, and 2 more had a value in only one of the searches. Rearranged structures are only met by chance, and it met one over 0.1 eV below the usual search's lowest in 1 of those cases. In one its lowest site was 1.6 eV (20%) higher.", "In 15 random cases on flat metals, two more layers with a finer k-mesh and more vacuum changed barriers by a mean of 0.01 eV (2% of their mean size) and at most 0.03 eV, and adsorption energies by a mean of 0.04 eV (1% or less of their mean size) and at most 0.14 eV. In 1 case the larger cell gave no barrier. In one more the two cells' lowest sites were unlike structures, 2.8 eV apart.", "In 11 random cases on flat metals, a wider cell changed barriers by a mean of 0.01 eV (3% of their mean size) and at most 0.07 eV, and adsorption energies by a mean of 0.04 eV (1% of their mean size) and at most 0.11 eV. In one more the two cells' lowest sites were unlike structures, 1.1 eV apart."], "meanings": "An adsorption energy is from the clean slab and the free atom, and is negative where the atom binds. A barrier for hopping is the highest saddle on the lowest route that was found from the adatom's lowest site to a copy of it, less that site's energy. A structure counts as rearranged, and not as a site, if an atom of the slab has left its place, or if the adatom lies over 2 Å below where it would touch the slab from above (by covalent radii).", "energies_eV": {"barrier for hopping, in the easiest direction": {"r²SCAN+rVV10": 0.154, "PBEsol": 0.206, "RPBE": 0.157}, "adsorption energy": {"r²SCAN+rVV10": -3.649, "PBEsol": -3.986, "RPBE": -3.055}}, "agreement_between_methods": ["The barrier for hopping spans 0.052 eV among these 3 methods, or 30% of their mean size.", "The adsorption energy spans 0.931 eV among these 3 methods, or 26% of their mean size.", "They agree on the sign of each energy that more than one of them gives."], "rates_per_second": {"about": "At 25, 100, 250 and 400 °C, for crossing one copy of that saddle from the site that its barrier counts from, by transition-state theory with no tunnelling or recrossing. Every method takes r²SCAN+rVV10's prefactors, which treat the adatom alone, on a held slab, as a quantum harmonic oscillator. The prefactors haven't been checked against measurements, and an error of 0.1 eV in a barrier changes a rate 49-fold at 25 °C and 5.6-fold at 400 °C.", "hopping, in the easiest direction": {"prefactor": "2.2e12, 2.2e12, 2.2e12, 2.2e12 (from vibrations of 2.7, 2.7 and 5.8 THz at the site, and 3.1 and 5.9 THz across the saddle)", "note": "The barrier is under 3 kT from 400 °C in r²SCAN+rVV10 and RPBE. The motion is then no longer by separate hops, and the rate is only a scale.", "r²SCAN+rVV10": "5.5e9, 1.8e10, 7.3e10, 1.6e11", "PBEsol": "7.3e8, 3.7e9, 2.3e10, 6.3e10", "RPBE": "4.9e9, 1.7e10, 6.8e10, 1.5e11", "fastest_over_slowest": "7.6, 5, 3.2, 2.5"}}, "routes_in_r²SCAN+rVV10": {"barrier for hopping, in the easiest direction": "Routes of this height span the whole plane. On the corrected potential one of them has 2 moves, of 1.6 and 1.6 Å, and advances by (-1.4, -2.3) Å."}, "sites_and_saddles_in_r²SCAN+rVV10": {"lowest site": {"place": "an hcp hollow (above an atom of the second layer)", "nearest_neighbours_A": "3 Ru at 2.54", "height_over_the_clean_slab's_outermost_atom_A": 1.97, "most_displaced_atom_of_the_slab": "Ru, by 0.07 Å", "adatom's_Bader_charge_e": 0.59, "adatom's_Hirshfeld_moment_muB": 4.42, "cell's_moment_muB": 3.64, "change_in_the_work_function_eV": -0.62, "atoms_around_the_adatom_A": "Mn 0.00 0.00 0.00; Ru 0.00 1.63 -1.95; Ru 1.41 -0.81 -1.95; Ru -1.41 -0.81 -1.95; Ru 0.00 -3.11 -1.96; Ru 2.70 1.56 -1.96; Ru -2.70 1.56 -1.96; Ru 0.00 0.00 -4.02"}, "saddle of the hop": {"energy_over_the_lowest_site_eV": 0.154, "place": "0.2 Å from a bridge", "nearest_neighbours_A": "1 Ru at 2.48, 1 Ru at 2.49, 1 Ru at 2.92", "height_over_the_clean_slab's_outermost_atom_A": 2.04, "most_displaced_atom_of_the_slab": "Ru, by 0.07 Å", "adatom's_Bader_charge_e": 0.6, "adatom's_Hirshfeld_moment_muB": 4.55, "cell's_moment_muB": 3.9, "change_in_the_work_function_eV": -0.69, "adatom's_rough_share_of_the_motion_along_the_path": 0.98, "atoms_around_the_adatom_A": "Mn 0.00 0.00 0.00; Ru -0.89 1.12 -2.03; Ru 0.53 -1.33 -2.03; Ru 1.84 1.06 -2.01; Ru -2.20 -1.27 -2.01; Ru 3.18 -1.27 -2.03; Ru 0.49 3.39 -2.03"}, "other site 1": {"energy_over_the_lowest_site_eV": 0.129, "place": "an fcc hollow (above no atom of the second layer)", "nearest_neighbours_A": "2 Ru at 2.57, 1 Ru at 2.58", "height_over_the_clean_slab's_outermost_atom_A": 2.03, "most_displaced_atom_of_the_slab": "Ru, by 0.05 Å", "adatom's_Bader_charge_e": 0.61, "adatom's_Hirshfeld_moment_muB": 4.54, "cell's_moment_muB": 3.78, "change_in_the_work_function_eV": -0.68, "atoms_around_the_adatom_A": "Mn 0.00 0.00 0.00; Ru 1.38 0.80 -2.01; Ru -0.01 -1.60 -2.01; Ru -1.40 0.80 -2.01; Ru 2.68 -1.55 -2.02; Ru -0.01 3.11 -2.02; Ru -2.70 -1.55 -2.02"}}, "clean_surface": {"work_function_eV": {"r²SCAN+rVV10": 5.15, "PBEsol": 5.18, "RPBE": 4.85}, "top_layer's_d_band_centre_from_the_Fermi_level_eV": {"r²SCAN+rVV10": {"Ru": -1.57}}}, "free_atom": {"moment_muB": {"r²SCAN+rVV10": 5.0, "PBEsol": 5.0, "RPBE": 5.0}}, "run_times": ["r²SCAN+rVV10 relaxation of a bulk metal in the DFT code (2 atoms): 12 s on 8 vCPUs (AMD EPYC).", "r²SCAN+rVV10 relaxation of a clean slab (64 atoms): 898 s on 16 vCPUs (AMD EPYC).", "search for sites and paths on the learned potential PET-OMat-S v1.0.0 (65 atoms): 108 s on 8 vCPUs (AMD EPYC).", "r²SCAN+rVV10 single points that steer the search in the DFT code, 3 runs (65 atoms): 115 to 376 s each on 16 vCPUs (AMD EPYC, Intel Xeon, Intel Xeon 6975P-C).", "search for sites and paths on the learned potential PET-OMat-S v1.0.0, corrected to the DFT points so far, 3 runs (65 atoms): 111 to 227 s each on 8 vCPUs (AMD EPYC, Intel Xeon).", "r²SCAN+rVV10 points that settle a minimum, and its search for lower states, in the DFT code, 2 runs (65 atoms): 616 to 2,361 s each on 16 vCPUs (Intel Xeon).", "r²SCAN+rVV10 points that settle a saddle, and its search for lower states, in the DFT code, 2 runs (65 atoms): 742 to 1,732 s each on 16 vCPUs (AMD EPYC, Intel Xeon).", "r²SCAN+rVV10 single point of a clean slab, with the search for lower states, in the DFT code (64 atoms): 890 s on 16 vCPUs (AMD EPYC).", "r²SCAN+rVV10 states of a free atom in the DFT code (1 atoms): 39 s on 8 vCPUs (AMD EPYC).", "r²SCAN+rVV10 single points for the adatom's vibrations in the DFT code, 2 runs (65 atoms): 418 to 1,243 s each on 16 vCPUs (AMD EPYC, Intel Xeon).", "PBEsol relaxation of a bulk metal in the DFT code (2 atoms): 8 s on 8 vCPUs (AMD EPYC).", "PBEsol relaxation of a clean slab, 2 runs (64 atoms): 13 to 207 s each on 16 vCPUs (AMD EPYC).", "PBEsol single point of a clean slab, with the search for lower states, in the DFT code (64 atoms): 151 s on 16 vCPUs (AMD EPYC).", "PBEsol states of a free atom in the DFT code (1 atoms): 10 s on 8 vCPUs (AMD EPYC).", "PBEsol points that settle a minimum, and its search for lower states, in the DFT code, 2 runs (65 atoms): 619 to 859 s each on 16 vCPUs (Intel Xeon).", "PBEsol points that settle a saddle, and its search for lower states, in the DFT code (65 atoms): 369 s on 16 vCPUs (AMD EPYC).", "RPBE relaxation of a bulk metal in the DFT code (2 atoms): 8 s on 8 vCPUs (AMD EPYC).", "RPBE relaxation of a clean slab, 2 runs (64 atoms): 14 to 187 s each on 16 vCPUs (AMD EPYC).", "RPBE single point of a clean slab, with the search for lower states, in the DFT code (64 atoms): 196 s on 16 vCPUs (AMD EPYC).", "RPBE states of a free atom in the DFT code (1 atoms): 13 s on 8 vCPUs (AMD EPYC).", "RPBE points that settle a minimum, and its search for lower states, in the DFT code, 2 runs (65 atoms): 241 to 258 s each on 16 vCPUs (AMD EPYC).", "RPBE points that settle a saddle, and its search for lower states, in the DFT code (65 atoms): 264 s on 16 vCPUs (AMD EPYC)."]}